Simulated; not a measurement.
{"formula": "NiRh2Zn", "space_group": "P4/mmm", "property": "orbital make-up of the electronic states", "method": {"name": "r²SCAN, with Löwdin's projections of the states", "program": "our DFT code", "known_error": "In our tests on 61 crystals, our DFT code and VASP agreed within 0.05 eV on a centre and 1 point on a share nine times in ten, but another choice of orbitals often changes a share by 10 to 60% of itself, and typically moves a centre by 0.1 eV, or by 0.3 for an early metal's d and 0.7 for a metal's p."}, "notes": ["Our DFT code projects the states on free atoms' orbitals, made orthogonal by Löwdin's method, and our own script averages over energy, so counts and shares are approximate.", "A shell's centre is the mean energy of the middle 80% of its filled states, over all its element's atoms, and its marks are the means around their 10% and 90% points. Its count includes its share of the bonds, so a formally empty shell has one too.", "In our tests against measurement (in arXiv:1505.05245 and arXiv:2007.11150), r²SCAN put the d states of Zn and Cd 1.6 to 3.2 eV too high.", "Energies are from the Fermi level, and states are counted down to −12 eV, or −17 for Zn 3d. A shell may have gaps between its marks, so its centre is a mean and needn't be a level. Weight in a distant band can pull a mark far out, and the centre too.", "Densities of states are of both spins, and are converged to about 5%, except beside narrow peaks and in dips. Those at the Fermi level are averaged over about 0.1 eV, so beside a steep edge they take in its tail.", "The rest of the states lies in shells that aren't named, such as most elements' outer s, or in no orbital, as between the atoms. Most metals' empty p shells aren't projected on, so their neighbours' counts and shares take in part of that weight.", "The remaining notes are on the crystal's structure and ground state.", "r²SCAN can give a metal moments that are too large, or that the real one lacks, and can choose the wrong order."], "values": {"filled_shells": {"Ni 3d": {"electrons_per_atom": 8.6, "centre_eV": -2.17, "lower_mark_eV": -4.1, "upper_mark_eV": -0.7}, "Rh 4d": {"electrons_per_atom": 8.5, "centre_eV": -2.42, "lower_mark_eV": -4.9, "upper_mark_eV": -0.6}, "Zn 3d": {"electrons_per_atom": 10.0, "centre_eV": -6.83, "lower_mark_eV": -7.1, "upper_mark_eV": -5.6}}, "states_at_the_fermi_level_per_eV_per_atom": 0.65, "mean_states_per_eV_per_atom_in_ranges_from_the_fermi_level": {"−1.5 to 0 eV": 1.64, "−0.3 to 0 eV": 0.71, "0 to 0.3 eV": 0.68, "0 to 1.5 eV": 0.54}, "shares_at_the_fermi_level_percent": {"Rh 4d": 57, "Ni 3d": 27, "Zn 3d": 1, "the rest": 15}, "states_at_the_fermi_level_per_eV_per_atom_of_its_element": {"Ni 3d": 0.71, "Rh 4d": 0.74, "Zn 3d": 0.018}}, "structure": {"cell": {"a": 4.146, "c": 2.982}, "sites": [["Ni", "1a", 0, 0, 0], ["Rh", "2e", 0, 0.5, 0.5], ["Zn", "1c", 0.5, 0.5, 0]], "relaxed_in": "r²SCAN", "starting_structure": "a calculated one from the Alexandria database"}, "ground_state": {"method": "r²SCAN", "program": "our DFT code", "energy_above_hull_meV_per_atom": 50, "magnetic_order": "antiferromagnetic"}, "notes_on_the_results": {"notes": ["Within 1.5 eV of the Fermi level the density of states, per eV and atom and averaged over about 0.1 eV, is highest (2.49) at −0.80 eV. It stays above half of that from −1.88 to −0.48 eV, which reaches beyond those 1.5 eV. Within 1.5 eV of the Fermi level it is lowest (0.16) at +1.40 eV.", "The remaining notes are on the crystal's structure and ground state.", "Another structure of this formula, one built by analogy with a form of FeRh₂Zn, in space group Fm-3m, lies 21 meV per atom below the crystal."]}, "run_times": {"this_property": ["Our DFT code, r²SCAN single point with density of states (8 atoms, 432 k-points, 2,662-point k-mesh for the density of states, spin-polarised): 48 s on 16 vCPUs (Intel Xeon)."]}}